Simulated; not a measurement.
{"material": "amorphous B₄₇N₄₆C₇ at 3.114 g/cm³", "nominal_atomic_percent": {"B": 47.0, "C": 7.0, "N": 46.0}, "how_its_cells_were_made": "Learned potentials (NEPs) cooled 6 melts of about 100 atoms (starting temperature 5300 to 6400 K) at 52 to 740 K/ps, at the stated density. Of several coolings of each, the amorphous one of lowest energy was annealed by the learned potential PET-MAD. The amorphous ones were 6 from NEP89. VASP, in r²SCAN+rVV10 without spin, then relaxed each glass's atoms at 0 K. Springs hindered gas molecules from forming while it was hot. The density is an input. So fast a quench leaves far more dangling bonds than a real film has, and the composition may really crystallise or unmix.", "cell": "Number 1 of 6. One cell's values scatter about the glass's.", "atoms_in_the_cell": {"B": 46, "C": 7, "N": 46}, "structure": {"method": "A learned potential's quench, last relaxed in r²SCAN+rVV10 by our DFT code.", "cubic_cell_side_angstrom": 8.678, "positions_angstrom": {"B": [[3.42, 1.11, 6.35], [8.11, 0.9, 5.08], [4.1, 1.1, 3.75], [0.91, 1.27, 6.86], [0.59, 8.14, 3.07], [0.54, 2.46, 4.44], [5.39, 7.66, 4.4], [6.16, 5.33, 4.71], [7.82, 7.08, 4.59], [8.26, 5.95, 7.53], [5.9, 4.99, 1.93], [4.94, 6.35, 2.42], [2.71, 3.45, 3.93], [8.3, 4.24, 1.54], [3.63, 6.71, 6.71], [1.23, 7.82, 7.95], [1.89, 3.81, 0.59], [3.12, 7.72, 2.97], [3.19, 5.21, 2.11], [5.24, 8.53, 7.76], [3.69, 5.73, 4.51], [4.08, 3.07, 1.56], [5.77, 1.23, 5.73], [1.94, 0.5, 4.72], [4.44, 0.8, 1.39], [1.5, 1.84, 2.22], [5.93, 6.41, 7.34], [4.77, 2.34, 7.89], [0.3, 3.63, 7.06], [7.62, 8.32, 7.12], [8.57, 4.78, 4.9], [2.56, 1.35, 8.65], [6.47, 2.65, 1.02], [4.87, 3.72, 5.87], [1.92, 5.5, 7.75], [1.58, 6.75, 4.92], [1.31, 6.03, 1.78], [2.62, 3.27, 6.78], [7.7, 6.55, 2.04], [0.17, 2.08, 0.43], [6.61, 4.18, 7.86], [7.22, 1.69, 7.51], [7.01, 0.67, 3.55], [3.23, 7.34, 0.4], [4.17, 4.79, 8.22], [5.48, 2.96, 3.11]], "C": [[6.62, 3.04, 4.3], [5.41, 7.34, 1.34], [7.42, 8.67, 0.79], [0.75, 3.66, 5.43], [6.74, 7.64, 1.58], [6.73, 0.48, 2.06], [8.66, 0.64, 1.05]], "N": [[8.08, 8.41, 4.08], [4.62, 8.05, 0.48], [7.25, 6.87, 7.21], [3.27, 6.05, 8.0], [7.66, 2.03, 4.06], [8.64, 2.22, 7.59], [2.99, 4.88, 3.45], [7.13, 0.81, 6.18], [5.53, 3.61, 1.74], [7.9, 4.57, 7.49], [0.83, 1.2, 5.34], [2.36, 8.41, 8.61], [1.69, 4.06, 7.72], [0.24, 6.2, 4.91], [7.29, 5.23, 1.83], [6.47, 6.72, 4.55], [0.89, 6.4, 7.9], [5.6, 5.21, 8.1], [4.85, 4.94, 5.11], [0.35, 6.89, 2.29], [0.98, 4.69, 1.39], [1.82, 7.93, 3.92], [4.95, 7.35, 6.78], [3.95, 1.89, 0.48], [2.8, 6.65, 1.75], [2.78, 6.38, 5.61], [4.08, 3.55, 7.17], [0.39, 8.59, 7.22], [0.73, 0.58, 2.12], [7.9, 2.92, 1.25], [7.2, 4.38, 4.52], [4.07, 2.63, 3.27], [3.36, 4.24, 0.98], [5.78, 2.71, 5.47], [1.57, 2.6, 3.36], [3.25, 0.89, 4.99], [5.56, 0.48, 4.32], [6.8, 0.33, 8.25], [3.6, 0.37, 2.54], [4.28, 6.94, 3.68], [1.64, 2.3, 0.82], [2.26, 3.61, 5.4], [6.24, 2.74, 8.12], [4.76, 1.08, 6.96], [2.35, 1.68, 7.18], [5.8, 1.38, 1.71]]}}, "density": {"method": "It's an input.", "g_per_cm3": 3.11}, "pressure": {"method": "The static pressure at that density, in r²SCAN+rVV10 by our DFT code.", "known_error": "It was within 1.5 GPa of VASP's in 19 films. It depends on the quench, and isn't a prediction of a deposited film's stress.", "caution": "Some of these results are doubtful; see the notes after them.", "gpa": 13.8, "notes_on_the_results": {"caution": ["At this density the quenched network is strongly compressed, so the values below aren't those of a film that is free of stress."]}}, "thermal_conductivity": {"method": "Calculated by the harmonic theory of Allen and Feldman, in r²SCAN+rVV10 without spin, by our plane-wave PAW DFT code. That relaxed the cell's atoms again at its volume, to 0.003 eV/Å, and found its force constants by perturbation theory, at 500 eV and the k-point (¼, ¼, ¼). They were interpolated to 4×4×4 wavevectors. The long-ranged forces of the Born charges are left out in this cell, where the filled and empty levels at that k-point, which may be a defect's, lie within 0.5 eV, and the levels there are smeared by 0.05 eV. A mode's diffusivity sums its couplings to the others by the heat flux, and we gave that sum's delta function a Gaussian's standard deviation of 2.7 meV, which is four spacings of the lower half of the modes. The modes have Bose–Einstein statistics, and the structure is frozen at every temperature. Anharmonicity, the long free paths of sound waves, any electrons' heat and a film's interfaces are left out.", "known_error": "It failed its check, and can read far too low. For 17 films of silicon nitride, silicon and carbon at room temperature, it gave a median 0.7 of the measured value, and 0.4 to 1.0 for eight in ten. It told them apart no better than one constant does. Hydrogenated silicon came out at a third of the measured value, and a bulk diamond-like carbon at under a tenth. Three carbon films read 0.8 to 1.5 at room temperature, and 0.4 to 0.9 at 100 K.", "cautions": ["Some of these results are doubtful; see the notes after them."], "at_300_k_w_per_m_k": 2.33, "along_x_y_and_z_at_300_k_w_per_m_k": [2.67, 2.65, 1.66], "by_temperature_w_per_m_k": {"100 K": 0.502, "150 K": 0.973, "200 K": 1.47, "250 K": 1.93, "300 K": 2.33, "400 K": 2.92, "500 K": 3.32, "600 K": 3.59}, "notes_on_the_results": {"cautions": ["In this cell, the Bragg reflections are near or over our limit for a glass, so there may be some crystalline order.", "In this cell, halving or doubling the Gaussian changes the value at 300 K by 12%.", "In this cell, halving or doubling the Gaussian changes the value at 100 K by 37%."]}}, "run_times": ["r²SCAN+rVV10 relaxation, perturbation theory and Allen–Feldman sums in our DFT code (99 atoms): 301 s on 16 vCPUs (AMD EPYC)."]}